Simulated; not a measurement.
{"formula": "Y6Zn5In", "space_group": "Immm", "property": "electric field gradients and quadrupole couplings", "method": {"name": "r²SCAN", "program": "dft", "known_error": "In our tests on 74 crystals, 83 quadrupole couplings of various elements lay typically 10% from the measured ones, and within 25% four times in five, though small ones can be far off."}, "notes": ["The gradients are for atoms at rest. Vzz is the tensor's principal value of largest size. A coupling is the size of eQVzz/h, for the isotope's tabulated quadrupole moment Q (Stone, IAEA, INDC(NDS)-0833, 2021). A site's number counts its element's sites in the structure's order.", "Spin–orbit coupling is left out, which can move the gradients at and beside In. In our tests it moved some heavy elements' by next to nothing, and Bi's in Bi₂Se₃ by over half."], "caution": "Some of these results are doubtful; see the notes after them.", "structure": {"cell": {"a": 5.082, "b": 7.231, "c": 15.246}, "sites": [["Y", "4g", 0, 0.2388, 0], ["Y", "8l", 0, 0.2558, 0.3293], ["Zn", "2b", 0, 0.5, 0.5], ["Zn", "4i", 0, 0, 0.1675], ["Zn", "4j", 0.5, 0, 0.335], ["In", "2c", 0.5, 0.5, 0]], "relaxed_in": "r²SCAN", "starting_structure": "a calculated one from the Alexandria database"}, "values": {"sites": {"Y1": {"Vzz_1e21_V_per_m2": -0.28, "asymmetry": 0.79}, "Y2": {"Vzz_1e21_V_per_m2": 0.34, "asymmetry": 0.41}, "Zn1": {"Vzz_1e21_V_per_m2": 2.25, "asymmetry": 0.26, "isotope": "67Zn", "quadrupole_coupling_size_MHz": 6.63, "highest_NQR_line_MHz": 1.96}, "Zn2": {"Vzz_1e21_V_per_m2": 0.38, "asymmetry": 0.03, "isotope": "67Zn", "quadrupole_coupling_size_MHz": 1.13, "highest_NQR_line_MHz": 0.339}, "Zn3": {"Vzz_1e21_V_per_m2": -1.14, "asymmetry": 0.06, "isotope": "67Zn", "quadrupole_coupling_size_MHz": 3.35, "highest_NQR_line_MHz": 1.0}, "In": {"Vzz_1e21_V_per_m2": -1.17, "asymmetry": 0.3, "Vzz_axis": "along b", "isotope": "115In", "quadrupole_coupling_size_MHz": 21.9, "highest_NQR_line_MHz": 3.63}}}, "ground_state": {"method": "r²SCAN", "program": "dft", "energy_above_hull_meV_per_atom": 13, "magnetic_order": "none"}, "notes_on_the_results": {"notes": ["At In, a coarser mesh of k-points changes the gradient by 7%.", "By Löwdin's projections, In's p orbital along the axis of Vzz holds 0.99 electrons, and the two across it 1.00 each on average. These counts move charge from anions to cations, so they compare only between sites with like neighbours, and to about 0.03 electron. In our tests an imbalance of under 0.2 electron followed the gradient poorly.", "At Y1, Y2, Zn1, Zn2 and Zn3, a coarser mesh of k-points may change the gradient by up to a quarter, or by 0.04 × 10²¹ V/m² where it is small."]}, "run_times": {"this_property": ["r²SCAN single point with electric field gradients, 2 runs (12 atoms): 12 s (320 k-points) and 15 s (648 k-points) on 16 vCPUs (AMD EPYC).", "r²SCAN single point (12 atoms, 320 k-points): 15 s on 16 vCPUs (AMD EPYC).", "Together these used 11 vCPU-minutes."]}}